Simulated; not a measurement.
{"formula": "Ag3O", "space_group": "P-31m", "property": "surface energy and work function", "of": {"face": "(1 0 -1 1)", "termination": "Ag, with O at 0.26 Å beneath it as cut"}, "method": {"name": "r²SCAN on a slab", "program": "dft", "known_error": "In our r²SCAN tests, work functions were 0.2 eV too low on average and up to 0.7 (37 faces of 16 crystals), and five elements' mean surface energies within 21% of measurement; compounds' are untested."}, "notes": ["The surface stress is rough: in our test on one face of a metal, it went from 0.8 to 1.9 N/m with the mesh and the thickness.", "The cut breaks 30.5 Ag–Ag (2.75 to 3.18 Å) and 11.1 Ag–O (2.30 Å) bonds per nm², for the two new faces together.", "The slab is bare and stoichiometric. A learned potential (PET-OMat) chose its cut and starting positions, from which r²SCAN relaxed it. A reconstruction may have been missed, and no other thickness was tried.", "The remaining notes are on the crystal's structure and ground state.", "r²SCAN puts Cu's and Ag's filled d levels too high, so such a compound's gap is typically 0.6 to 1.1 eV too narrow, and can close."], "values": {"surface_energy_J_per_m2": 1.15, "work_function_eV": 5.03, "tensile_surface_stress_averaged_over_directions_N_per_m": 1.3, "outer_atoms_move_out_from_slab_middle_A": {"Ag": -0.2}}, "structure": {"cell": {"a": 5.322, "c": 4.972}, "sites": [["Ag", "6k", 0.3112, 0, 0.2795], ["O", "2c", "1/3", "2/3", 0]], "relaxed_in": "r²SCAN", "starting_structure": "a measured one from the Crystallography Open Database", "slab": {"atoms": 32, "thickness_A": 13.5, "surface_cell": {"a": 5.32, "b": 7.28, "gamma": 68.6}}}, "ground_state": {"method": "r²SCAN", "program": "dft", "energy_above_hull_meV_per_atom": 0, "magnetic_order": "none"}, "run_times": {"this_property": ["The learned potential PET-OMat, first guess at the structure, which DFT may not use (8 atoms): 7 s on 4 vCPUs (AMD EPYC).", "The learned potential PET-OMat, screening and relaxations of candidate slabs, 4 runs (at most 112 atoms): from 34 s (1 face) to 4.4 min (13 faces) on 16 vCPUs, summing to 6.9 min.", "r²SCAN relaxation in a fixed cell, 3 runs (cell with vacuum, 4 steps): from 13 s (24 atoms, 49 k-points) to 45 s (32 atoms, 35 k-points) on 16 vCPUs (AMD EPYC), summing to 91 s.", "r²SCAN single point, 6 runs: from 11 s (8 atoms, 1,694 k-points) to 70 s (32 atoms, 88 k-points, cell with vacuum) on 16 vCPUs (AMD EPYC), summing to 3.5 min.", "r²SCAN single point with band energies (24 atoms, 121 k-points, bands at 14 k-points, cell with vacuum): 25 s on 16 vCPUs (AMD EPYC).", "Together these used 3.3 vCPU-hours.", "These runs were for 3 cuts of its faces together."]}}